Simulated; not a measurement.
{"formula": "Gd2Co3Si5", "space_group": "Ibam", "property": "electric field gradients and quadrupole couplings", "method": {"name": "r²SCAN", "program": "dft", "known_error": "In our tests on 74 crystals, none a known magnet or with a U, 83 quadrupole couplings lay typically 10% from the measured ones, but small ones can be far off, and in four salts with nearly degenerate d orbitals Fe's Mössbauer splittings were mostly 1.6 to 3 times too large."}, "notes": ["The gradients are for atoms at rest. Vzz is the tensor's principal value of largest size. A coupling is the size of eQVzz/h, for the isotope's tabulated quadrupole moment Q (Stone, IAEA, INDC(NDS)-0833, 2021). A site's number counts its element's sites in the structure's order.", "Spin–orbit coupling is left out, which can move the gradients at and beside Gd. In our tests it moved some heavy elements' by next to nothing, and Bi's in Bi₂Se₃ by over half.", "The gradient at Gd is less sure than the known error says: in our tests on three metals, Gd's was 0.4 to 1.6 times the measured one.", "The gradients are those of the magnetic state, whose order, uneven filling of the orbitals or slight distortion can give a site a gradient or an asymmetry that the structure's symmetry forbids. Where it makes a site's atoms differ, the largest is given. An NQR line leaves out the hyperfine field of that order, which would split it.", "The remaining notes are on the crystal's structure and ground state.", "r²SCAN puts the magnetic metals Cr, Fe and Co too low in energy beside many of their compounds, so one that has been made can seem unstable, most of all where that element is among its competing phases.", "r²SCAN can give a metal moments that are too large, or that the real one lacks, and can choose the wrong order."], "caution": "Some of these results are doubtful; see the notes after them.", "structure": {"cell": {"a": 9.497, "b": 11.284, "c": 5.545}, "sites": [["Gd", "8j", 0.2345, 0.3669, 0], ["Co", "4a", 0, 0, 0.25], ["Co", "8j", 0.1088, 0.6374, 0], ["Si", "4b", 0.5, 0, 0.25], ["Si", "8g", 0, 0.2286, 0.25], ["Si", "8j", 0.1553, 0.1009, 0]], "relaxed_in": "r²SCAN", "starting_structure": "a calculated one from the Open Quantum Materials Database"}, "values": {"sites": {"Gd": {"Vzz_1e21_V_per_m2": 3.51, "asymmetry": 0.12, "isotope": "155Gd", "quadrupole_coupling_size_MHz": 108, "highest_NQR_line_MHz": 54.0}, "Co1": {"Vzz_1e21_V_per_m2": 3.98, "asymmetry": 0.83, "Vzz_axis": "along b (towards a neighbouring Si)", "isotope": "59Co", "quadrupole_coupling_size_MHz": 40.4, "highest_NQR_line_MHz": 8.03}, "Co2": {"Vzz_1e21_V_per_m2": -1.42, "asymmetry": 0.31, "Vzz_axis": "towards a neighbouring Si", "isotope": "59Co", "quadrupole_coupling_size_MHz": 14.5, "highest_NQR_line_MHz": 3.07}, "Si1": {"Vzz_1e21_V_per_m2": 2.4, "asymmetry": 0.06}, "Si2": {"Vzz_1e21_V_per_m2": 3.04, "asymmetry": 0.9}, "Si3": {"Vzz_1e21_V_per_m2": -3.8, "asymmetry": 0.22}}}, "ground_state": {"method": "r²SCAN", "program": "dft", "energy_above_hull_meV_per_atom": 6, "magnetic_order": "antiferromagnetic", "kind_of_order_is_decided_in_this_method": false}, "notes_on_the_results": {"notes": ["By Löwdin's projections, Co1's d orbitals hold 7.99 electrons, and dxy + dx²−y² − (dxz + dyz)/2 − dz² is +0.07, with z along the axis of Vzz; Co2's d orbitals hold 8.05 electrons, and dxy + dx²−y² − (dxz + dyz)/2 − dz² is −0.06, with z along the axis of Vzz. These counts move charge from anions to cations, so they compare only between sites with like neighbours, and to about 0.03 electron. A positive imbalance makes Vzz more positive, but uneven p orbitals, which aren't counted, often outweigh it.", "At Gd, Si1, Si2 and Si3, a coarser mesh of k-points may change the gradient by up to a quarter, or by 0.04 × 10²¹ V/m² where it is small.", "Where the asymmetry is near 1, Vzz's sign and axis say little.", "The remaining notes are on the crystal's structure and ground state.", "The crystal lies 6 meV per atom above another structure of this formula, one built by analogy with a form of Tb₂Co₃Si₅, in space group C2/c.", "The magnetic order is undecided, since the lowest states are too close to rank with confidence."]}, "run_times": {"this_property": ["r²SCAN single point with electric field gradients, 2 runs (40 atoms, spin-polarised): 2.7 min (96 k-points) and 3.5 min (168 k-points) on 16 vCPUs (AMD EPYC).", "r²SCAN single point (40 atoms, 180 k-points, spin-polarised): 5.0 min on 16 vCPUs (AMD EPYC).", "Together these used 3.0 vCPU-hours."]}}